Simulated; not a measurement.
{"formula": "Be2Sn2As3P", "space_group": "C2", "property": "lattice thermal conductivity", "of": {"temperature_K": 600}, "method": {"name": "the phonons' Boltzmann equation with three-phonon, four-phonon and isotope scattering, and wave-like tunnelling between branches, on forces from r²SCAN", "program": "The DFT code, phono3py 4.13 and FourPhonon 1.3, with our own scripts for the force constants", "known_error": "In our test of r²SCAN near 300 K on 44 crystals that are bonded in three dimensions, it lay typically 13% above single crystals' measured values and 50% above polycrystals', and one in ten was off by a factor of 2."}, "notes": ["As and P are ordered here on sites with like surroundings, over which a real sample may mix them at random. The conductivity is the ordered model's. Scattering by disorder is left out, so the disordered alloy's may be several times lower, above all where it mixes unlike masses.", "The conductivity is a mean over directions, for the perfect lattice as it is at 0 K, whether or not that survives to this temperature.", "The force constants were fitted to the forces in 178 randomly displaced supercells, with Born charges found by perturbation theory with r²SCAN.", "The strongest bonds set the cubic forces' share, which says little of a loosely held atom.", "The carriers' medians are weighted by the heat that each mode carries, and that of the free path needn't be the product of the other two. These medians follow whichever modes still carry the heat, so more scattering can raise them.", "Branches are counted from the lowest at each wavevector.", "The phonons' mesh has 1,210 wavevectors, and a listed mode's share of the heat is that of all its equivalent wavevectors together. The modes nearest Γ also stand for the longer waves that the mesh misses, so their shares, and those of the lowest frequencies, depend on the mesh.", "Tunnelling between branches is in the conductivity, and is left out of the shares of the heat and of the medians.", "The grains' walls are taken to scatter every phonon. The values by axis within one grain have the bulk crystal's tunnelling.", "An element's sites are numbered in the order in which the structure lists them.", "Wavevectors q are in the reciprocal axes of the conventional cell.", "The values leave out spin–orbit coupling."], "values": {"conductivity_W_per_m_K": 11, "conductivity_by_axis_W_per_m_K": {"a": 10, "b": 11, "c": 11}, "isotopically_pure_conductivity_W_per_m_K": 11, "conductivity_in_100_nm_grains_W_per_m_K": 4.6, "conductivity_by_axis_within_one_100_nm_grain_W_per_m_K": {"a": 4.3, "b": 4.6, "c": 4.8}, "frequency_below_which_heat_is_carried_in_100_nm_grains_cm-1": {"50%": 62, "90%": 129}, "percent_of_heat_by_the_lowest_three_branches_in_100_nm_grains": 73, "lattice_thermal_diffusivity_mm2_per_s": 5.8, "isochoric_heat_capacity_MJ_per_m3_K": 1.84, "heat_carriers": {"median_free_path_nm": 150, "median_speed_km_per_s": 2.6, "median_lifetime_ps": 54, "percent_of_heat_capacity_that_carries_half_the_heat": 0.71}, "frequency_below_which_heat_is_carried_cm-1": {"50%": 47, "90%": 91}, "percent_of_heat_by_frequency_cm-1": {"0 to 20": 5, "20 to 40": 33, "40 to 60": 29, "60 to 80": 19, "80 to 100": 5, "100 to 120": 2, "120 to 140": 2, "over 140": 4}, "percent_of_heat_by_branch": {"1": 38, "2": 22, "3": 28, "4": 3, "5": 2, "6": 2, "7 to 24": 5}, "modes_that_carry_the_most_heat": [{"branch": 3, "at": "q = (0, 1/11, 0)", "equivalent_wavevectors": 2, "frequency_cm-1": 27, "speed_km_per_s": 4.8, "lifetime_ps": 280, "percent_of_heat": 4.2}, {"branch": 3, "at": "q = (1/5, 0, 0)", "equivalent_wavevectors": 2, "frequency_cm-1": 29, "speed_km_per_s": 4.7, "lifetime_ps": 200, "percent_of_heat": 3.0}, {"branch": 1, "at": "q = (1/5, 1/11, 0)", "equivalent_wavevectors": 4, "frequency_cm-1": 21, "speed_km_per_s": 2.5, "lifetime_ps": 380, "percent_of_heat": 2.8}, {"branch": 1, "at": "q = (0, 0, 1/11)", "equivalent_wavevectors": 2, "frequency_cm-1": 17, "speed_km_per_s": 3.1, "lifetime_ps": 330, "percent_of_heat": 2.2}, {"branch": 3, "at": "q = (0, 0, 1/11)", "equivalent_wavevectors": 2, "frequency_cm-1": 31, "speed_km_per_s": 5.0, "lifetime_ps": 110, "percent_of_heat": 2.0}, {"branch": 3, "at": "q = (0, 1/11, 1/11)", "equivalent_wavevectors": 4, "frequency_cm-1": 44, "speed_km_per_s": 5.2, "lifetime_ps": 63, "percent_of_heat": 1.9}, {"branch": 1, "at": "q = (0, 1/11, 1/11)", "equivalent_wavevectors": 4, "frequency_cm-1": 22, "speed_km_per_s": 2.6, "lifetime_ps": 240, "percent_of_heat": 1.9}, {"branch": 1, "at": "q = (1/5, 0, −1/11)", "equivalent_wavevectors": 2, "frequency_cm-1": 17, "speed_km_per_s": 3.0, "lifetime_ps": 270, "percent_of_heat": 1.7}], "heat_capacity_weighted_anharmonic_linewidth_percent_of_frequency": 1.2, "cubic_forces_at_classical_thermal_displacements_percent_of_harmonic": 23, "four_phonon_percent_of_heat_carrying_phonons_scattering": 12, "tunnelling_percent_of_conductivity": 1}, "structure": {"cell": {"a": 12.473, "b": 5.562, "c": 5.561, "beta": 116.28}, "sites": [["Be", "4c", 0.1214, 0, 0.3804], ["Sn", "4c", 0.1241, 0.4876, 0.87], ["As", "2a", 0, 0.7955, 0], ["As", "4c", 0.2499, 0.7439, 0.6952], ["P", "2b", 0, 0.1954, 0.5]], "relaxed_in": "r²SCAN", "starting_structure": "a calculated one from the Open Quantum Materials Database"}, "ground_state": {"method": "r²SCAN", "program": "dft", "energy_above_hull_meV_per_atom": 3, "magnetic_order": "none"}, "notes_on_the_results": {"notes": ["The conductivity would be 14% higher without four-phonon scattering, and 1% lower in the relaxation-time approximation.", "Our own correction for the longest sound waves, which phono3py's mesh samples poorly, gives 13% of the conductivity.", "By the fitted force constants, the lowest optical mode at Γ is 88 cm⁻¹, with 61% of its kinetic energy on Sn and 35% on As (22% on As2 and 13% on As1); and the lowest mode of the waves that double the cell, at q = (1/2, 1/2, 1/2), is 62 cm⁻¹, with 58% of its kinetic energy on Sn and 40% on As (32% on As2).", "A separate calculation of its harmonic spectrum, by frozen waves, found no imaginary mode at its own wavevectors.", "The remaining notes are on the crystal's structure and ground state.", "At its size, the gap in r²SCAN is typically 20 to 40% too narrow, by our tests, and can be under half the real one."]}, "run_times": {"this_property": ["Drawing of randomly displaced supercells: 2 s on 4 vCPUs (AMD EPYC).", "r²SCAN single point, 82 runs: from 8 s (40 atoms, 9 k-points) to 24 s (40 atoms, 24 k-points) on 16 vCPUs (AMD EPYC), summing to 15 min.", "r²SCAN single point, 100 runs: from 13 s (24 atoms, 12 k-points) to 31 s (32 atoms, 12 k-points) on 4 vCPUs (AMD EPYC), summing to 39 min.", "r²SCAN DFPT permittivity and Born charges with their ground state (8 atoms, 128 k-points, 432-point k-mesh for the density and further k-points of its own for the field's response): 76 s on 16 vCPUs (AMD EPYC).", "phono3py and FourPhonon, phonon Boltzmann transport with three-phonon scattering and randomly sampled four-phonon processes, after a fit of force constants to given forces (8 atoms, 1,210 three-phonon q-points): 5.6 min on 16 vCPUs (AMD EPYC).", "Together these used 8.5 vCPU-hours."]}}